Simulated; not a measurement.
{"formula": "Mg2Zn3Al2", "space_group": "C2/m", "property": "optical response and colour of a metal", "method": {"name": "r²SCAN", "program": "dft", "known_error": "In our tests on 21 metals, its reflectance near 633 nm missed the measured one by 4 percentage points in the median, but by 19 to 28 in copper, TiN and AuAl₂, and in an earlier test by 38 in VN."}, "notes": ["The spectrum is that of independent particles, without local fields or spin–orbit coupling. The free electrons' damping isn't calculated, but taken as 0.1 eV. The transitions between bands are smeared by 0.1 eV, and their lifetimes, which would smooth peaks and dips, are left out.", "A reflectance is a flat surface's at normal incidence, and the colour is that of its mirror reflection in daylight. They and ε are means over polarisations. The film is free-standing and has that mean ε, and the sunlight is AM1.5G. The sphere is far smaller than the wavelength, and a value for a range is a mean over photon energy. The dip is the lowest clear local minimum from 390 to 750 nm, and its place is only rough.", "The lowest plasmon is taken as the first energy at which ε₁ rises through zero with an ε₂ under 2, or under 5 if that zero is sharp. The strongest peak of energy loss can lie far higher. Over 8 eV ε₁ often grazes zero, so the plasmon can be many eV wide, and another zero could have counted. Its energy hasn't been tested against measurement."], "structure": {"cell": {"a": 9.116, "b": 4.076, "c": 6.373, "beta": 98.25}, "sites": [["Mg", "4i", 0.4309, 0, 0.2658], ["Zn", "2a", 0, 0, 0], ["Zn", "4i", 0.2809, 0, 0.8497], ["Al", "4i", 0.1478, 0, 0.4288]], "relaxed_in": "r²SCAN", "starting_structure": "a calculated one from the Alexandria database"}, "values": {"unscreened_plasma_energy_of_free_electrons_eV": 8.62, "least_unscreened_plasma_energy_over_polarisations_eV": 7.77, "polarisation_of_plasmon_and_onset": "in the direction in which the crystal conducts best", "lowest_plasmon_eV": 13.07, "interband_onset_eV": null, "reflectance_percent": {"450 nm": 87, "550 nm": 85, "633 nm": 78, "650 nm": 78}, "permittivity_at_633_nm": {"ε1": -29, "ε2": 32}, "dip_in_reflectance": {"wavelength_nm": 660, "reflectance_percent": 78}, "interband_ε2": {"0.5 eV": 146, "0.75 eV": 94, "1 eV": 58, "1.25 eV": 37, "1.5 eV": 27, "2 eV": 32, "3 eV": 6.8, "5 eV": 1.3}, "plasmonic_quality_−ε1/ε2_at_633_nm": 0.9, "colour_CIELAB": {"L*": 93, "a*": -2, "b*": -2, "C*": 3}, "sunlight_absorbed_by_an_opaque_piece_percent": 14, "daylight_through_a_10_nm_film_percent": 10, "width_of_hyperbolic_range_eV": 0.0, "absorption_of_a_small_sphere_in_water_um2_per_um3": {"400 to 700 nm": 4.6, "700 to 1350 nm": 1.4}, "mean_interband_ε2_from_800_to_2500_nm": 66}, "ground_state": {"method": "r²SCAN", "program": "dft", "energy_above_hull_meV_per_atom": 117, "magnetic_order": "none"}, "notes_on_the_results": {"notes": ["The free electrons' plasma energy is 8.62 eV (9.3 at 34° from c, 8.7 along b and 7.8 at 26° from a). The plasmon is given for light polarised in the direction in which the crystal conducts best. With the transitions between bands, the lowest plasmon lies at 13.07 eV, where that polarisation's ε₁ rises through zero and ε₂, with the free electrons' part, is 0.32.", "For light polarised in the direction in which the crystal conducts best, the ε₂ of the transitions between bands is already over 1 at 0.3 eV, the lowest energy that is looked at, so no onset is given. A clear window, in which it stays under 1 just above the plasmon, is looked for only where the plasmon lies under 5 eV.", "At 633 nm, by axis, ε is −38 + 25i at 30° from a, −31 + 38i at 22° from c and −18 + 34i along b. Depending on the polarisation, the reflectance runs from 72 to 85%, a contrast of 12 points by the unrounded values.", "Between 0.5 and 5 eV, a small sphere of it in water absorbs with its most prominent peak at 1.88 eV, where its cross-section for each volume is 4.1 μm² per μm³ and ε is −18 + 29i for the polarisation that absorbs most. By 5 eV that cross-section has risen further, to 62. The sphere's plasmon needs ε₁ near −3.5 and a small ε₂."]}, "run_times": {"this_property": ["r²SCAN single point with independent-particle optics (7 atoms, 576 k-points, 69 bands, k·p interpolation between the k-points): 2.5 min on 4 vCPUs (Intel Xeon)."]}}